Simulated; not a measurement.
{"film": "amorphous In–Ga–Zn oxide (In:Ga:Zn = 4:2:3)", "defect": "one F in place of an O", "series": "F atoms in place of O in amorphous In–Ga–Zn oxide (In:Ga:Zn = 4:2:3), from site to site", "method": "Plane-wave PAW DFT in our DFT code, at the one k-point (¼, ¼, ¼) and at the film's own fixed lattice. r²SCAN found the structures, with the middle of a smooth cutoff at 330 eV in the searches and then at 540 eV. HSE06, DD-PBE0 and HISS are single points at those structures, at 510 eV. DD-PBE0 has 1/ε∞ = 0.267 of exact exchange, by the film's calculated ε∞, and HISS is a double range-separated hybrid. An even number of electrons was relaxed without spin, and then tested for a lower magnetic state in r²SCAN, but not in the hybrids. \"HSE06, relaxed\" is no single point, but has each structure converged again in HSE06. At each charge DFT relaxed starting structures about the site. Where a first round of those gave a form of the wanted sort, with an even number of electrons, a learned potential proposed more. The lowest form of that sort was taken, which needn't be the lowest in the cell. Where hops were searched, it then settled, step by step, into any lower minimum that it reaches with its charge kept, either over less than 0.2 eV or, if that minimum is no hop away, by a way no higher than its lowest hop. The film wasn't annealed about it. At +1 it's the ion F⁻ at the chosen O's site, or within 2.5 Å of it. At −1, r²SCAN searched for a form that traps two further electrons on metals, of which one lies within 4.2 Å of that site or of the ion. Where there is none, or the level (+1/−1) lies over the conduction edge, it's a shallow donor as far as this search shows, and any such trap is at most metastable. Its starts had the ion at or beside its site, so that form and level are for an ion that has had no time to diffuse away. Parting into a neutral vacancy and a distant ion is often lower, and is estimated apart, where both were calculated. That adds the vacancy's formation energy to that of the added ion that is its cell's lowest in r²SCAN, with no interaction or barrier. Charge 0 wasn't searched, since all three traps of one electron that we tested gave it to the band in a larger cell. A formation energy has the Fermi level at the same method's conduction edge, counts F from ½F₂ and O from ½O₂ at rest, and has Kumagai and Oba's correction for a charge's images. A level (q/q′) is the Fermi level at which those charges' lowest forms tie. Unless they say otherwise, levels are counted from the same method's conduction edge in the perfect cell, with its atoms at rest, so a positive one is in the band. The valence edge is that cell's highest filled level, and a level under it means that the holes would rather be in the band. Two charges' forms may lie at different places, and what is calculated from both then includes the energy of that move. The edges are from a 2×2×2 mesh through Γ. Electrons that spread over more than a quarter of the atoms are the band's, and give no value. Atoms' charges and spins, lengths and harmonic wavenumbers are r²SCAN's, the last with all but the defect's own atoms held. A free energy adds the ideal gases, those atoms' modes and an O₂'s spin states, less the chosen O's three modes for each O of the film that those atoms include or replace, and no other change in the film's vibrations or edges. To see whether the glass itself had relaxed, each of r²SCAN's forms was undone and relaxed, which can miss a gain. A form one hop away wasn't, and may include one. It's the end of a hop that was recorded, and others may end lower. In, Ga and Zn count as bonded to O, F or N within 2.65, 2.35 and 2.5 Å, and to Cl within 0.35 more. Two anions are bonded within 2.1 Å, or 2.3 with Cl. A metal's count of O leaves out an added O₂. Its bond to O is broken or made if it passes that length by 0.15 Å on both sides. Coordinates are in Å from the middle of the defect's anions, or from the O that has most of a lone hole, as are a form's distances to the chosen site and to other forms. The film's change leaves out any atom that is added or taken out, with its bonds.", "film's_making": "The film is modelled by 6 cubic, periodic and stoichiometric cells of 168 atoms, with no surface and no hydrogen of their own. A learned potential cooled each from a melt, at 10 K/ps from 1,900 to 700 K, at no pressure. 2 more of this film's cells were dropped for beginning to crystallise. r²SCAN relaxed the cells to zero pressure, though a cube keeps a shear stress of about 1 GPa, and aged them: it put a vacancy (neutral, and +2) or a proton at each O, or a hydride beside each metal atom, relaxed, undid that and relaxed again, and kept any form that was over 0.04 eV lower with no O–O or metal–metal bond. A wider search can still find lower ones. A sputtered or ALD film isn't made so, and its structure may differ.", "known_errors": "At 30 sites of ten such defects in three compositions, r²SCAN's search was repeated with up to twice the starts and other random shakes. Of their 55 forms, 51 kept their energy within 0.05 eV. The other four differed by 0.3 to 0.5 eV (20 to 35% of r²SCAN's mean gap), two each way, so a search can miss a lower form. The two that fell were among the five traps beside F or Cl, so the level (+1/−1) may well be too high, there by 0.15 eV. In cells four times as large, relaxed again in r²SCAN at the lower cutoff and with no new search, 55 formation energies moved by 0.13 eV, and 39 levels by 0.12 (root mean squares; both about 9% of that gap). Those of charged added O, of two holes and of two trapped electrons moved by up to 0.5. At the same structures, 16 r²SCAN levels differed in VASP by 0.04 eV, and 47 formation energies by 0.08 (root mean squares; 3 and 6% of that gap). From each method's conduction edge, 27 two-electron levels of added O, and of N, F or Cl in an O's place, lay on average 0.60 eV higher in r²SCAN than in the RPA with G₀W₀'s edge, and 0.42 higher in HSE06 (20 and 14% of G₀W₀'s gap). DD-PBE0's and HISS's differed from the RPA's by 2 and 4% of it (root mean squares).", "lab_check": "No energy or level of this defect in an amorphous film was compared with a measurement, so those and their trends with composition are unchecked. In crystals, the enthalpies of making ZnF₂ and GaF₃ from their metals' oxides and F₂, with O₂ given off, were compared with measured ones, at 298 K and with r²SCAN's harmonic modes. HSE06's were 2.5% off (0.05 eV for each F; a root mean square), within our bar of 0.2 eV, r²SCAN's and DD-PBE0's 3%, and HISS's 6%. In crystalline In₂O₃ and ZnO, r²SCAN's search found no form that traps further electrons. That agrees with measured films of In₂O₃ and (Mg,Zn)O, in which F is a shallow donor, though most of their F gives no carrier. HSE06's gap of amorphous InGaZnO₄ is 21% under measured ones, and DD-PBE0's and HISS's are 8 to 9% over.", "cell": {"atoms": "In32 Ga16 Zn24 O96", "side_Å": 13.0, "film's_density_g/cm³": 6.04}, "site": "cell 3, site 76 (In4), an O that was chosen at random, apart from its cell's others, though its defect then led to a lower form of the cell", "that_O_in_the_perfect_film": {"its_metals_(and_how_many_O_each_has)": "In at 2.09 Å (6 O), In at 2.19 Å (6 O), In at 2.24 Å (5 O), In at 2.28 Å (6 O)", "Bader_charge_e": -1.29, "electron's_potential_energy_over_the_mean_at_O_eV": 0.42, "atoms_within_3.5_Å_of_it_xyz": "O 0.00 0.00 0.00; In 0.69 1.37 1.42; In -1.73 1.02 -0.88; In 1.32 0.08 -1.81; In -1.17 -1.43 1.33; O -0.09 1.50 -2.31; O -2.60 0.04 0.96; O 0.86 -2.00 -1.81; O -1.01 2.67 0.44; O 0.04 -0.31 2.97; O 2.41 0.11 1.82; O 0.53 -2.60 1.52; O 2.90 1.13 -0.83; O -1.71 -2.77 -0.32; O -2.33 -0.45 -2.27; In -1.16 -2.10 -2.30"}, "cell's_gap_eV": {"r²SCAN": 1.27, "HSE06": 2.36, "DD-PBE0": 3.21, "HISS": 3.25, "HSE06, relaxed": 2.39}, "calculated_static_permittivity_in_the_correction": 13.1, "charges": [{"charge": "+1", "starting_structures": "26", "it_is": "a fluoride ion", "its_anions": [{"atom": "F", "its_metals_(and_how_many_O_each_has)": "In at 2.18 Å (5 O), In at 2.32 Å (5 O), In at 2.42 Å (4 O), In at 2.46 Å (5 O)", "Bader_charge_e": -0.81}], "from_the_chosen_site_Å": 0.07, "film's_change": {"furthest_move": "O by 0.34 Å"}, "atoms_within_3.5_Å_xyz": "F 0.00 0.00 0.00; In 0.60 1.48 1.49; In -1.83 1.08 -0.93; In 1.36 0.10 -2.00; In -1.32 -1.50 1.43; O 0.78 -1.90 -1.75; O -0.12 1.48 -2.28; O -2.57 0.08 0.91; O -1.01 2.59 0.40; O -0.06 -0.23 2.85; O 2.30 0.19 1.73; O 0.49 -2.51 1.54; O 2.84 1.17 -0.90; O -1.75 -2.75 -0.30; In -1.22 -2.08 -2.28; O -2.37 -0.41 -2.28; Ga 1.61 -1.12 2.87", "its_own_atoms'_wavenumbers_cm⁻¹": [338, 286, 246], "formation_energy_eV": {"r²SCAN": -1.69, "HSE06": -1.52, "DD-PBE0": -1.17, "HISS": -1.25, "HSE06, relaxed": -1.46}, "of_which_the_images'_correction_in_r²SCAN_eV": 0.11, "to_add_for_a_free_energy_eV": {"against": "1 bar of F₂ and 0.2 bar of O₂", "100 °C": -0.06}}, {"charge": "−1", "starting_structures": "38, of which 26 shared their charge with a band, or had no bond to hold it", "it_is": "a fluoride ion, with two electrons trapped near it", "its_anions": [{"atom": "F", "its_metals_(and_how_many_O_each_has)": "In at 2.16 Å (5 O), In at 2.33 Å (5 O), In at 2.35 Å (5 O), In at 2.61 Å (3 O)", "Bader_charge_e": -0.82}], "trapped_electrons": {"of_the_highest_filled_level": "In with 3 O has 30% (and gains 0.80 e), In with 5 O has 9% (and gains 0.19 e)", "closest_of_those_metals": "In–In at 3.01 Å, against 3.33 in the perfect film"}, "from_the_chosen_site_Å": 0.17, "film's_change": {"furthest_move": "O by 1.82 Å", "move_over_0.5_Å": "3 O, 1 Zn and 1 In", "bonds_broken": "2 In–O and 2 Zn–O", "bonds_made": "1 In–O and 2 Zn–O"}, "atoms_within_3.5_Å_xyz": "F 0.00 0.00 0.00; In 0.57 1.52 1.43; In -1.76 1.16 -1.00; In -1.32 -1.47 1.26; In 1.37 0.16 -2.21; O -2.54 0.17 0.85; O 0.00 -0.25 2.74; O 0.06 1.83 -2.06; O -1.05 2.65 0.41; O 2.35 0.37 1.75; O 0.32 -2.70 1.25; O -1.83 -2.49 -0.55; In -0.92 -1.77 -2.49; O -2.14 -0.14 -2.55; O 3.00 1.18 -1.05; Zn 3.44 -0.23 0.18", "its_own_atoms'_wavenumbers_cm⁻¹": [319, 278, 253], "trapped_electrons'_Kohn–Sham_level_from_the_conduction_edge_eV": {"r²SCAN": 0.05, "HSE06": -0.4, "DD-PBE0": -1.14, "HISS": -0.79, "HSE06, relaxed": -0.88}, "formation_energy_eV": {"r²SCAN": 0.27, "HSE06": -0.07, "DD-PBE0": -0.45, "HISS": -0.59, "HSE06, relaxed": -0.17}, "of_which_the_images'_correction_in_r²SCAN_eV": 0.07, "to_add_for_a_free_energy_eV": {"against": "1 bar of F₂ and 0.2 bar of O₂", "100 °C": -0.06}}], "between_the_charges'_forms_in_r²SCAN_Å": {"+1 and −1": 0.1}, "levels_from_the_conduction_edge_eV": {"(+1/−1)": {"r²SCAN": 0.98, "HSE06": 0.73, "DD-PBE0": 0.36, "HISS": 0.33, "HSE06, relaxed": 0.65}}, "stablest_of_these_charges_at_the_conduction_edge,_before_any_hop": {"r²SCAN": "+1", "HSE06": "+1", "DD-PBE0": "+1", "HISS": "+1", "HSE06, relaxed": "+1"}, "those_methods_agree_on_it": true, "formation_energy_of_this_site's_bare_vacancy,_before_any_settling_elsewhere,_by_charge_eV": {"+2": {"r²SCAN": 2.53, "HSE06": 2.61, "DD-PBE0": 3.37, "HISS": 3.58, "HSE06, relaxed": 2.72}}, "energy_of_filling_it_from_½F₂,_with_electrons_at_the_conduction_edge_eV": {"from charge +2 to +1": {"r²SCAN": -4.22, "HSE06": -4.13, "DD-PBE0": -4.54, "HISS": -4.82, "HSE06, relaxed": -4.18}}, "notes": ["Adding this defect and undoing it lowered the cell by 0.84 eV in r²SCAN, so the search began again from the lower cell, in which the chosen O may have moved, and all values are counted from that.", "At charge −1, in r²SCAN, the highest filled level lies over the conduction edge or within 0.3 eV of it, so in a larger cell the band may take its electrons.", "In r²SCAN, HSE06, DD-PBE0, HISS and relaxed HSE06 it's a shallow donor here, unless the ion can leave its site behind, and this form at −1 is at most metastable."], "note_on_the_runs": "A run of rough relaxations has up to four, with the time of all and the steps of the longest.", "run_times": ["rough r²SCAN relaxations of a search, in our DFT code, 92 runs (168 atoms): 79 to 3,247 s each on 4 vCPUs (AMD EPYC, Intel Xeon).", "relaxations with a learned potential, and not DFT, 3 runs (168 atoms): 6 to 7 s each on one shared H100.", "r²SCAN relaxation and single point, in our DFT code, 5 runs (168 atoms): 159 to 880 s each on 8 vCPUs (AMD EPYC, Intel Xeon).", "single points in HSE06, DD-PBE0, HISS, with the search for lower states, in our DFT code, 3 runs (168 atoms): 45 to 61 s each on one H100.", "HSE06 relaxation and single point, in our DFT code, 3 runs (168 atoms): 24 to 39 s each on one H100.", "r²SCAN force constants by finite differences, in our DFT code, 3 runs (168 atoms): 138 to 210 s each on 8 vCPUs (AMD EPYC, Intel Xeon).", "the molecule F₂ in each method, with its modes, in our DFT code (2 atoms): 270 s on 8 vCPUs (AMD EPYC).", "the molecule O₂ in each method, in our DFT code (2 atoms): 291 s on 8 vCPUs (AMD EPYC).", "rough r²SCAN relaxations of a search, in our DFT code (168 atoms): 65 s on 8 vCPUs (AMD EPYC).", "single points in r²SCAN, HSE06, DD-PBE0, HISS, with the search for lower states, in our DFT code (168 atoms): 139 s on one H100.", "single points in HSE06, with the search for lower states, in our DFT code (168 atoms): 41 s on one H100."]}